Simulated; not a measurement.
{"formula": "Fr2MnF5", "space_group": "P4/mmm", "property": "altermagnetism and spin splitting", "method": {"name": "r²SCAN+U (U = 1.7 eV on Mn)", "program": "dft", "known_error": "Its classing of a given order agreed with a second analysis for all 137 antiferromagnets in our tests, so it is as sure as the calculated order and structure."}, "notes": ["These values belong to the calculated collinear order, which may well not be the real one, and another order would have others.", "The values leave out spin–orbit coupling.", "The remaining notes are on the crystal's structure and ground state.", "Nearly all the compounds of Fr from which the hull is built are copies of like elements' compounds, so a missing competing phase is likelier than usual.", "In our tests on five chlorides and bromides, the gap in r²SCAN with a U was up to 1.5 eV too narrow. We have tested no fluoride, whose gap may be several eV too narrow.", "r²SCAN+U can choose the wrong magnetic order, or give one to a crystal that really has none."], "structure": {"cell": {"a": 6.544, "c": 4.307}, "sites": [["Fr", "2e", 0, 0.5, 0.5], ["Mn", "1a", 0, 0, 0], ["F", "1b", 0, 0, 0.5], ["F", "4j", 0.2017, 0.2017, 0]], "relaxed_in": "r²SCAN+U (U = 1.7 eV on Mn)", "starting_structure": "a guess, made by putting other elements into another crystal's structure, with its cell estimated from like compounds, by learned potentials and a fit to DFT's volumes"}, "values": {"is_altermagnet": false, "largest_spin_moment_within_a_sphere_μB": 3.29}, "ground_state": {"method": "r²SCAN+U", "program": "dft", "energy_above_hull_meV_per_atom": 0, "magnetic_order": "antiferromagnetic"}, "notes_on_the_results": {"notes": ["In the calculated order, spins are opposed in all of the Mn–Mn pairs at 4.31 Å. The real crystal's pattern can be another.", "It isn't an altermagnet, since a translation takes one spin's atoms to the other's, which makes the two spins' bands the same at every k-point. None of the orders that were searched is one."]}}